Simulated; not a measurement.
{"formula": "Ba4Sn3O10", "space_group": "Cmce", "property": "surface energy and band edges", "of": {"face": "(0 1 0)", "termination": "O, with Ba at 0.24 Å and Sn at 1.97 Å beneath it as cut"}, "method": {"name": "r²SCAN on a slab, with HSE06 for the band edges that are marked so", "program": "dft", "known_error": "In our tests on ten faces, ionisation energies were on average 0.4 eV off in HSE06 and 0.8 in r²SCAN, and up to 1.1 and 1.7 too low (MgO), and seven faces' affinities 0.3 and 0.4 eV off on average, and up to 0.9 and 1.2; the surface energy is untested."}, "notes": ["The band edges are the crystal's own, and leave out the face's states in the gap.", "The cut isn't flat, but goes round some atoms.", "The cut breaks 19.3 Ba–O (2.52 to 3.01 Å) bonds per nm², for the two new faces together.", "The slab is bare and stoichiometric. A learned potential (PET-OMat) chose its cut and starting positions, from which r²SCAN relaxed it, with its middle held. A reconstruction may have been missed.", "The values leave out spin–orbit coupling.", "The remaining notes are on the crystal's structure and ground state.", "The gap in r²SCAN is typically 20 to 30% too narrow, by our tests."], "caution": "The crystal's structure or ground state is in some doubt; see the notes after the results.", "values": {"surface_energy_J_per_m2": 0.7, "ionisation_energy_eV": 4.61, "electron_affinity_eV": 0.91, "ionisation_energy_hse06_eV": 5.34, "electron_affinity_hse06_eV": 0.68, "gap_at_face_eV": 3.57, "filled_surface_states_above_valence_top_eV": 0.13, "tensile_surface_stress_averaged_over_directions_N_per_m": 0.7, "outer_atoms_move_out_from_slab_middle_A": {"O": -0.04}}, "structure": {"cell": {"a": 5.983, "b": 13.424, "c": 13.841}, "sites": [["Ba", "8f", 0, 0.032, 0.3573], ["Ba", "8f", 0, 0.2357, 0.114], ["Sn", "4a", 0, 0, 0], ["Sn", "8f", 0, 0.1353, 0.8452], ["O", "8e", 0.25, 0.3858, 0.25], ["O", "8f", 0, 0.0315, 0.1456], ["O", "8f", 0, 0.2181, 0.3362], ["O", "16g", 0.2271, 0.1116, 0.9622]], "relaxed_in": "r²SCAN", "starting_structure": "a calculated one from the Materials Project", "slab": {"atoms": 102, "thickness_A": 20.1, "surface_cell": {"a": 5.98, "b": 13.84, "gamma": 90.0}}}, "ground_state": {"method": "r²SCAN", "program": "dft", "energy_above_hull_meV_per_atom": 80, "magnetic_order": "none"}, "notes_on_the_results": {"notes": ["The remaining notes are on the crystal's structure and ground state.", "The crystal lies 80 meV per atom above another structure of this formula, one from the Materials Project in space group I4/mmm."]}, "run_times": {"this_property": ["The learned potential PET-OMat, first guess at the structure, which DFT may not use (34 atoms): 11 s on 4 vCPUs (AMD EPYC).", "The learned potential PET-OMat, screening and relaxations of candidate slabs, 5 runs: from 12 s (at most 128 atoms) to 6.5 min (at most 128 atoms, 11 faces) on 16 vCPUs, summing to 17 min.", "r²SCAN relaxation in a fixed cell (68 atoms, 6 k-points, cell with vacuum, 5 steps): 4.0 min on 4 vCPUs (Intel Xeon Platinum 8375C).", "r²SCAN relaxation in a fixed cell, 5 runs (cell with vacuum): from 16 s (34 atoms, 9 k-points, 7 steps) to 7.5 min (204 atoms, 4 k-points, 7 steps) on 16 vCPUs, summing to 14 min.", "r²SCAN single point, 6 runs: from 22 s (34 atoms, 32 k-points) to 88 s (68 atoms, 8 k-points, cell with vacuum) on 4 vCPUs, summing to 5.2 min.", "r²SCAN single point, 6 runs (cell with vacuum): from 11 s (34 atoms, 12 k-points) to 1.8 min (136 atoms, 4 k-points) on 16 vCPUs, summing to 5.3 min.", "r²SCAN single point with band energies, 3 runs (cell with vacuum): from 92 s (68 atoms, 12 k-points, bands at 29 k-points) to 12 min (204 atoms, 4 k-points, bands at 14 k-points) on 16 vCPUs, summing to 17 min.", "r²SCAN single point with band energies, 2 runs (34 atoms, bands at 1 k-point): 29 s (12 k-points) and 49 s (24 k-points) on 4 vCPUs (Intel Xeon).", "HSE06 single point with band energies (34 atoms, 12 k-points, bands at 1 k-point): 34 s on 16 vCPUs (Intel Xeon).", "HSE06 single point, 3 runs (cell with vacuum): from 39 s (34 atoms, 6 k-points) to 2.6 min (136 atoms, 1 k-point) on 16 vCPUs, summing to 5.7 min.", "Together these used 17 vCPU-hours.", "These runs were for 3 cuts of its faces together."]}}